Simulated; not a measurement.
{"formula": "AgCu2PS4", "space_group": "I-42m", "property": "surface energy and band edges", "of": {"face": "(1 1 2)", "terminations": ["half a plane of S, with AgCu2P at 2.08 Å beneath it as cut", "half a plane of S, with 2 S at 0.18 Å beneath it as cut"]}, "method": {"name": "r²SCAN on a slab", "program": "dft"}, "notes": ["The cut leaves half of one plane on each side, and a face that ends in a whole plane can have very different values.", "The cut breaks 6.2 Cu–S (2.30 Å), 3.1 Ag–S (2.55 Å) and 1.0 P–S (2.08 Å) bonds per nm², for the two new faces together.", "The slab's two sides differ, so its energy and stress are their means, and any pair of numbers is in the order of the terminations.", "The slab is bare and stoichiometric. A learned potential (PET-OMat) chose its cut.", "The remaining notes are on the crystal's structure and ground state.", "r²SCAN puts Cu's and Ag's filled d levels too high, so such a compound's gap is typically 0.6 to 1.1 eV too narrow, and can close."], "caution": "Some of these results are doubtful; see the notes after them.", "values": {"mean_surface_energy_J_per_m2": null, "ionisation_energy_eV": null, "electron_affinity_eV": null}, "structure": {"cell": {"a": 5.503, "c": 9.73}, "sites": [["Ag", "2a", 0, 0, 0], ["Cu", "4d", 0, 0.5, 0.25], ["P", "2b", 0, 0, 0.5], ["S", "8i", 0.2139, 0.2139, 0.3722]], "relaxed_in": "r²SCAN", "starting_structure": "a calculated one from the Alexandria database", "slab": {"atoms": 96, "thickness_A": 18.2, "surface_cell": {"a": 7.78, "b": 12.46, "gamma": 90.0}}}, "ground_state": {"method": "r²SCAN", "program": "dft", "energy_above_hull_meV_per_atom": 0, "magnetic_order": "none"}, "notes_on_the_results": {"notes": ["As cut, the slab has an electric field inside, from a polar cut or from charge that passes between its sides, and it wasn't relaxed. Another termination of this face needn't have one. Such a field tilts a slab's levels, and makes its energy depend on its thickness. So its figures are unreliable, and none is given as a value."], "on_the_method": {"known_error": "None applies, since it gives no value."}}, "run_times": {"this_property": ["The learned potential PET-OMat, first guess at the structure, which DFT may not use (8 atoms): 9 s on 4 vCPUs (Intel Xeon).", "The learned potential PET-OMat, screening and relaxations of candidate slabs, 3 runs (at most 128 atoms): from 55 s (1 face) to 5.9 min (13 faces) on 16 vCPUs (AMD EPYC), summing to 8.2 min.", "r²SCAN relaxation in a fixed cell, 8 runs (cell with vacuum): from 12 s (24 atoms, 9 k-points, 6 steps) to 66 s (80 atoms, 6 k-points, 5 steps) on 16 vCPUs (AMD EPYC), summing to 4.5 min.", "r²SCAN single point, 8 runs: from 7 s (8 atoms, 80 k-points) to 32 s (16 atoms, 72 k-points) on 4 vCPUs (AMD EPYC), summing to 2.8 min.", "r²SCAN single point, 14 runs: from 12 s (48 atoms, 4 k-points, cell with vacuum) to 3.2 min (96 atoms, 35 k-points, cell with vacuum) on 16 vCPUs (AMD EPYC), summing to 11 min.", "r²SCAN single point with band energies, 4 runs (cell with vacuum): from 35 s (40 atoms, 16 k-points, bands at 28 k-points) to 2.5 min (80 atoms, 12 k-points, bands at 17 k-points) on 16 vCPUs (AMD EPYC), summing to 5.7 min.", "r²SCAN single point with band energies (8 atoms, 75 k-points, bands at 1 k-point): 7 s on 4 vCPUs (AMD EPYC).", "HSE06 single point with band energies (8 atoms, 75 k-points, bands at 3 k-points): 27 s on 16 vCPUs (AMD EPYC).", "HSE06 single point, 4 runs (cell with vacuum): from 29 s (32 atoms, 4 k-points) to 2.2 min (48 atoms, 6 k-points) on 16 vCPUs (AMD EPYC), summing to 4.5 min.", "Together these used 9.4 vCPU-hours.", "These runs were for 5 cuts of its faces together."]}}